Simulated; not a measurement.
{"material": "P2₁/c MoO₂(10-1) on I4₁/amd Zr₉S₂(101)", "family": "joints between two conductors", "design": {"substrate": "Zr9S2", "film": "MoO2", "fit": 1}, "method": "One abrupt interface between two stoichiometric slabs in vacuum, at 0 K, with the film strained to the substrate. Indices are on the axes of each space group's standard setting. Each crystal was relaxed beforehand in r²SCAN+rVV10 in VASP. The learned potential PET-MAD ranked its faces and endings, and with D3 chose the arrangement, and but for magnetic metals and some other magnets set the film's thinning and inner displacements and each slab's far face, which DFT holds as they are. r²SCAN+rVV10 in our DFT code (PAW, 480 eV, dipole correction) relaxed up to 6 Å on each side of the interface, and the same atoms of each slab alone, for up to three pairs of endings. The values are those of the pair with the highest work of separation less the cost of its two cuts, which is the potential's less what the bare slabs gain in DFT.", "check_against_measurements": {"summary": "The works were compared with published values for 30 pairs. The 6 pairs of solid elements, whose values rest on estimated surface energies, were 0.27 J/m² off (root mean square), but the 24 of a metal on a carbide, nitride or boride, mostly measured as liquid drops and then raised by 28% (the median by which the solid metals' calculated surface energies exceed their liquids' measured surface tensions), were 1.3 J/m² too high on average, and their differences hardly beat predicting none (1.15 against 1.26 J/m²). The work functions of 41 faces, nearly all of elements, were 0.31 eV off, and 0.11 eV too low on average. Works between other compounds, and the distance, are unchecked. About a fifth of the library was added after this comparison: most of its magnets, ordered alloys and semimetals, every crystal of over 24 atoms, and those with Pr, Nd or a noble gas.", "properties": {"work of separation": {"bar": "missed, with an error in a change of 1.18 J/m², against a bar of 0.45 and 1.44 for predicting no change", "least_change_taken_as_resolved": "1.45 J/m²"}, "contact potential": {"bar": "missed, with an error in a change of 0.41 eV, against a bar of 0.30 and 0.82 for predicting no change", "least_change_taken_as_resolved": "0.45 eV"}}}, "warnings": ["MoO₂ is taken to have no magnetic order, and so has no spin here, whether or not r²SCAN would give it a moment.", "Only those faces of Zr₉S₂ that have small cells were tried, so it may have one of lower energy.", "Nothing tests how far the two crystals would react in time, or whether this interface could be grown. Other faces, endings or oxygen contents can give very different values."], "caution": "Some of these results are doubtful; see the notes after them.", "substrate": {"formula": "Zr9S2", "space_group": "I4_1/amd", "lattice_lengths_A": [9.785, 9.785, 19.189], "face": "(101)", "cells_in_the_ending": 1, "outer_planes_before_relaxing": "Zr₄, Zr at 0.6 Å, Zr₂S₂ at 1.4 Å, Zr₃ at 1.7 Å (the cut goes through a plane of Zr₅, and leaves it partly filled, with Zr₄)", "on_the_relaxed_bare_face": "each element's outermost atom lies at a depth of 0.0 Å for Zr and 1.4 Å for S", "bare_work_function_eV": 3.47}, "film": {"formula": "MoO2", "space_group": "P2_1/c", "lattice_lengths_A": [5.534, 4.865, 5.636], "face": "(10-1)", "cells_in_the_ending": 1, "outer_planes_before_relaxing": "O₂, Mo₂ at 1.1 Å, O₂ at 2.2 Å, O₂ at 2.5 Å (the cut goes through a plane of O₃, and leaves it partly filled, with O₂)", "on_the_relaxed_bare_face": "each element's outermost atom lies at a depth of 0.0 Å for O and 1.3 Å for Mo", "note": "The lattice lengths are the unstrained crystal's, and the bare levels the strained film's.", "bare_work_function_eV": 6.23}, "fit": "4 cells of MoO₂(10-1) on 1 of Zr₉S₂(101), with [010] along [010], in 105.4 Å² and 208 atoms; the film is strained by +0.6% and −3.3% in the plane and +1.2% along its normal", "values": {"work_of_separation_J_per_m2": 3.62, "shortest_distance_across_A": 1.99, "contact_potential_eV": 2.76}, "standard_errors": {}, "definitions": {"work_of_separation_J_per_m2": "The energy to part the interface into two relaxed slabs, with the film still strained.", "shortest_distance_across_A": "The shortest distance between an atom of the substrate and one of the film.", "contact_potential_eV": "The film's work function less the substrate's, on the bare faces that join."}, "search": ["the learned potential PET-MAD, with D3's dispersion, relaxed 48 placings of 3 pairs of endings, and has a work of separation of 3.42 J/m² for this one", "Zr₉S₂ ends, before relaxing and in one cell of its face, in Zr₄, Zr at 0.6 Å, Zr₂S₂ at 1.4 Å, Zr₃ at 1.7 Å (the cut goes through a plane of Zr₅, and leaves it partly filled, with Zr₄)", "MoO₂ ends, before relaxing and in one cell of its face, in O₂, Mo₂ at 1.1 Å, O₂ at 2.2 Å, O₂ at 2.5 Å (the cut goes through a plane of O₃, and leaves it partly filled, with O₂)"], "other_endings": ["in the same DFT with Zr₉S₂ ending in Zr₂, Zr₃S₂ at 0.7 Å, Zr₂ at 1.5 Å, Zr₃S₂ at 2.3 Å (the cut goes through a plane of Zr₅, and leaves it partly filled, with Zr₂), which ranks 0.88 J/m² behind: contact potential +2.76 eV and work of separation 2.81 J/m², with a bare work function of 3.47 eV for Zr₉S₂ and O–Zr nearest across (its joined cell's furthest atom, of O, moved 1.61 Å; less sure, for a rearranged joined cell)", "in the same DFT with Zr₉S₂ ending in Zr, Zr₃S₂ at 0.5 Å, Zr₂ at 1.3 Å, Zr₃S₂ at 2.1 Å (the cut goes through a plane of Zr₂, and leaves it partly filled, with Zr), which ranks 1.02 J/m² behind: contact potential +2.74 eV and work of separation 2.60 J/m², with a bare work function of 3.50 eV for Zr₉S₂ and O–Zr nearest across (its joined cell's furthest atom, of S, moved 2.10 Å; less sure, for a rearranged joined cell)"], "bonding": "shortest distance across 1.99 Å (O–Zr, the film's atom first); contacts within 1.17 times their covalent radii and 0.7 Å of both atoms' shortest: O–Zr 19.0 per nm² at 1.99–2.48 Å, Mo–Zr 2.8 per nm² at 2.68–2.87 Å", "structure": {"cell_A": [[9.785, 0.0, 0.0], [4.892, 10.77, 0.0], [0.0, 0.0, 43.2]], "symbols": "Zr S S Zr Zr Zr Zr Zr Zr Zr Zr S S Zr Zr Zr Zr Zr Zr Zr Zr S S Zr Zr Zr Zr Zr Zr Zr Zr Zr Zr Zr Zr S S Zr Zr Zr Zr Zr Zr Zr Zr S S Zr Zr Zr Zr Zr Zr Zr Zr S S Zr Zr Zr Zr Zr Zr Zr Zr S S Zr Zr Zr Zr Zr Zr Zr Zr Zr Zr Zr Zr S S Zr Zr Zr Zr Zr Zr Zr O O Mo Mo O O O O Mo Mo O O O O Mo Mo O O O O Mo Mo O O O O Mo Mo O O O O Mo Mo O O O O Mo Mo O O O O Mo Mo O O O O Mo Mo O O O O Mo Mo O O O O Mo Mo O O O O Mo Mo O O O O Mo Mo O O O O Mo Mo O O O O Mo Mo O O O O Mo Mo O O O O Mo Mo O O O O Mo Mo O O O O Mo Mo O O O O Mo Mo O O", "substrate_atoms": 88, "positions_from_the_learned_potential_A": [[4.89, 6.02, 6.84], [7.02, 7.45, 6.89], [12.54, 7.45, 6.88], [4.89, 8.97, 6.98], [8.23, 1.03, 7.33], [1.55, 1.04, 7.33], [7.95, 5.2, 7.74], [11.62, 5.2, 7.75], [11.62, 9.46, 8.34], [7.94, 9.46, 8.34], [4.89, 1.23, 8.53], [2.64, 2.97, 8.68], [7.15, 2.97, 8.68], [4.89, 4.32, 9.2], [9.78, 2.88, 9.25], [4.89, 10.33, 9.52], [3.42, 7.11, 9.53], [6.36, 7.11, 9.52], [9.79, 6.31, 9.8], [2.48, 1.19, 10.51], [7.3, 1.19, 10.52], [12.43, 9.4, 10.84], [7.13, 9.4, 10.84], [2.18, 4.43, 10.89], [7.61, 4.43, 10.89], [9.78, 9.91, 11.01], [4.89, 2.13, 12.04], [4.89, 5.81, 12.05], [11.53, 7.35, 12.12], [8.04, 7.35, 12.12], [4.89, 8.89, 12.2], [9.78, 1.81, 12.21], [9.78, 4.77, 13.11], [7.63, 10.29, 13.37], [11.94, 10.29, 13.37], [7.12, 5.31, 13.41], [2.66, 5.31, 13.41], [2.45, 2.76, 13.68], [7.34, 2.76, 13.68], [9.78, 8.3, 14.39], [6.33, 7.59, 14.75], [3.46, 7.59, 14.75], [4.89, 4.41, 14.76], [4.89, 1.11, 14.98], [4.89, 10.42, 15.19], [2.23, 1.04, 15.59], [7.55, 1.04, 15.59], [9.78, 2.66, 15.65], [8.11, 5.38, 15.87], [11.46, 5.38, 15.87], [8.04, 9.57, 16.48], [11.53, 9.57, 16.48], [6.57, 2.99, 17.09], [3.21, 2.99, 17.09], [4.89, 5.71, 17.32], [12.45, 7.34, 17.38], [7.12, 7.34, 17.38], [4.89, 8.73, 17.78], [9.78, 7.27, 17.99], [9.81, 3.98, 18.24], [8.33, 0.82, 18.18], [1.45, 0.74, 18.25], [5.01, 0.31, 18.3], [12.25, 5.65, 19.35], [7.35, 5.61, 19.31], [7.58, 3.07, 19.65], [2.28, 3.09, 19.58], [11.6, 8.87, 19.63], [7.88, 8.89, 19.66], [4.97, 3.66, 20.17], [4.99, 6.61, 20.81], [14.28, 10.11, 20.58], [6.78, 1.05, 21.09], [3.71, 1.11, 20.5], [9.86, 2.22, 20.7], [9.78, 6.36, 20.74], [9.85, 9.46, 23.24], [2.43, 3.68, 22.29], [7.52, 3.8, 22.38], [6.22, 8.69, 21.52], [12.18, 9.57, 22.02], [12.26, 7.07, 22.37], [7.71, 7.07, 22.59], [4.88, 2.02, 23.29], [2.22, 0.12, 22.46], [9.55, 1.42, 23.61], [4.94, 8.88, 23.72], [4.9, 5.34, 23.81], [6.91, 8.03, 36.36], [6.57, 5.41, 36.16], [6.97, 9.34, 34.99], [6.93, 6.8, 34.9], [8.08, 5.37, 34.09], [8.15, 8.09, 34.0], [5.62, 9.41, 33.73], [5.57, 6.77, 33.63], [9.42, 5.28, 32.57], [4.58, 8.23, 32.47], [8.44, 6.73, 31.56], [8.35, 9.47, 31.43], [5.92, 5.41, 31.26], [6.0, 8.15, 31.14], [7.02, 6.65, 30.16], [6.95, 4.23, 30.03], [8.01, 8.11, 29.16], [8.12, 5.46, 29.05], [5.7, 6.8, 28.68], [5.59, 9.52, 28.56], [9.35, 8.03, 27.76], [4.53, 5.62, 27.62], [8.41, 9.48, 26.73], [8.18, 6.84, 26.65], [5.62, 8.41, 25.87], [5.66, 5.54, 25.83], [7.15, 9.65, 25.16], [6.95, 7.13, 25.17], [7.4, 5.44, 23.92], [8.54, 8.17, 24.26], [11.8, 8.03, 36.36], [11.46, 5.41, 36.16], [11.86, 9.34, 34.99], [11.83, 6.8, 34.9], [3.19, 5.37, 34.09], [13.04, 8.09, 34.0], [10.51, 9.41, 33.73], [10.46, 6.77, 33.63], [4.53, 5.28, 32.57], [9.48, 8.23, 32.47], [3.55, 6.73, 31.56], [13.24, 9.47, 31.43], [10.81, 5.41, 31.26], [10.89, 8.15, 31.14], [11.91, 6.65, 30.16], [2.06, 4.23, 30.03], [12.93, 8.1, 29.14], [3.24, 5.47, 29.03], [10.55, 6.76, 28.74], [10.46, 9.52, 28.64], [4.45, 8.05, 27.73], [9.37, 5.6, 27.65], [13.24, 9.49, 26.77], [3.28, 6.82, 26.64], [10.68, 8.17, 26.3], [10.53, 5.45, 25.97], [11.97, 9.33, 25.25], [11.69, 6.92, 25.28], [2.53, 5.42, 23.74], [13.16, 7.77, 24.28], [6.91, 2.65, 36.36], [6.57, 0.02, 36.16], [6.97, 3.95, 34.99], [6.93, 1.42, 34.9], [12.97, 10.76, 34.09], [8.15, 2.7, 34.0], [5.62, 4.03, 33.73], [5.57, 1.39, 33.63], [14.32, 10.66, 32.57], [4.58, 2.84, 32.47], [8.44, 1.35, 31.56], [8.35, 4.09, 31.43], [5.92, 0.02, 31.26], [6.0, 2.77, 31.14], [7.02, 1.26, 30.16], [11.84, 9.61, 30.03], [8.02, 2.73, 29.13], [8.13, 0.09, 29.01], [5.68, 1.41, 28.74], [5.6, 4.16, 28.55], [9.35, 2.66, 27.7], [4.59, 0.2, 27.6], [8.28, 4.13, 26.72], [8.27, 1.46, 26.56], [5.77, 2.67, 26.08], [5.93, 0.04, 26.05], [6.97, 3.89, 25.23], [7.01, 1.4, 25.0], [13.36, 10.63, 24.35], [8.39, 2.98, 24.2], [2.01, 2.65, 36.36], [1.68, 0.02, 36.16], [2.08, 3.95, 34.99], [2.04, 1.42, 34.9], [8.08, 10.76, 34.09], [3.26, 2.7, 34.0], [10.51, 4.03, 33.73], [0.67, 1.39, 33.63], [9.42, 10.66, 32.57], [9.48, 2.84, 32.47], [3.55, 1.35, 31.56], [3.45, 4.09, 31.43], [1.03, 0.02, 31.26], [10.89, 2.77, 31.14], [2.13, 1.26, 30.16], [6.95, 9.61, 30.03], [3.14, 2.73, 29.12], [3.23, 0.09, 29.01], [0.77, 1.42, 28.73], [10.46, 4.15, 28.6], [4.51, 2.63, 27.71], [9.47, 0.25, 27.57], [3.46, 4.12, 26.69], [3.42, 1.44, 26.6], [10.72, 2.82, 26.16], [1.08, 0.26, 26.03], [2.07, 4.11, 25.33], [2.24, 1.7, 25.06], [3.67, 0.28, 24.09], [3.57, 3.29, 24.18]], "relaxed_positions_A": [[4.89, 6.02, 6.84], [7.02, 7.45, 6.89], [12.54, 7.45, 6.88], [4.89, 8.97, 6.98], [8.23, 1.03, 7.33], [1.55, 1.04, 7.33], [7.95, 5.2, 7.74], [11.62, 5.2, 7.75], [11.62, 9.46, 8.34], [7.94, 9.46, 8.34], [4.89, 1.23, 8.53], [2.64, 2.97, 8.68], [7.15, 2.97, 8.68], [4.89, 4.32, 9.2], [9.78, 2.88, 9.25], [4.89, 10.33, 9.52], [3.42, 7.11, 9.53], [6.36, 7.11, 9.52], [9.79, 6.31, 9.8], [2.48, 1.19, 10.51], [7.3, 1.19, 10.52], [12.43, 9.4, 10.84], [7.13, 9.4, 10.84], [2.18, 4.43, 10.89], [7.61, 4.43, 10.89], [9.78, 9.91, 11.01], [4.89, 2.13, 12.04], [4.89, 5.81, 12.05], [11.53, 7.35, 12.12], [8.04, 7.35, 12.12], [4.89, 8.89, 12.2], [9.78, 1.81, 12.21], [9.78, 4.77, 13.11], [7.63, 10.29, 13.37], [11.94, 10.29, 13.37], [7.12, 5.31, 13.41], [2.66, 5.31, 13.41], [2.45, 2.76, 13.68], [7.34, 2.76, 13.68], [9.78, 8.3, 14.39], [6.33, 7.59, 14.75], [3.46, 7.59, 14.75], [4.89, 4.41, 14.76], [4.89, 1.11, 14.98], [4.89, 10.42, 15.19], [2.23, 1.04, 15.59], [7.55, 1.04, 15.59], [9.78, 2.66, 15.65], [8.11, 5.38, 15.87], [11.46, 5.38, 15.87], [8.04, 9.57, 16.48], [11.53, 9.57, 16.48], [6.57, 2.99, 17.09], [3.21, 2.99, 17.09], [4.89, 5.71, 17.32], [12.45, 7.34, 17.38], [7.12, 7.34, 17.38], [4.89, 8.73, 17.78], [9.78, 7.27, 17.99], [9.81, 3.99, 18.23], [8.33, 0.8, 18.2], [1.46, 0.74, 18.24], [4.94, 0.24, 18.29], [12.27, 5.68, 19.37], [7.39, 5.64, 19.32], [7.59, 3.09, 19.63], [2.3, 3.11, 19.57], [11.63, 8.88, 19.61], [7.85, 8.89, 19.64], [4.97, 3.72, 20.13], [5.05, 6.74, 20.8], [14.32, 10.09, 20.66], [6.78, 1.12, 21.12], [3.71, 1.15, 20.54], [9.87, 2.27, 20.7], [9.88, 6.21, 20.77], [9.82, 9.74, 23.26], [2.32, 3.88, 22.39], [7.58, 3.87, 22.42], [6.35, 8.71, 21.59], [12.1, 9.63, 21.98], [12.28, 7.14, 22.42], [7.86, 7.1, 22.66], [4.87, 2.2, 23.21], [2.14, 0.19, 22.48], [9.43, 1.36, 23.56], [5.01, 8.74, 23.69], [5.05, 5.49, 23.83], [6.83, 8.09, 36.36], [6.49, 5.47, 36.17], [6.89, 9.4, 34.99], [6.85, 6.86, 34.9], [8.0, 5.43, 34.1], [8.07, 8.14, 34.0], [5.54, 9.47, 33.73], [5.49, 6.83, 33.63], [9.34, 5.33, 32.58], [4.5, 8.29, 32.48], [8.36, 6.79, 31.57], [8.27, 9.53, 31.44], [5.84, 5.47, 31.26], [5.92, 8.21, 31.14], [6.94, 6.71, 30.17], [6.87, 4.28, 30.04], [7.91, 8.16, 29.16], [8.03, 5.53, 29.05], [5.6, 6.86, 28.71], [5.48, 9.58, 28.6], [9.3, 8.09, 27.78], [4.45, 5.68, 27.59], [8.34, 9.56, 26.78], [8.17, 6.89, 26.67], [5.63, 8.42, 26.01], [5.72, 5.64, 25.91], [7.06, 9.68, 25.21], [6.96, 7.22, 25.18], [7.5, 5.49, 23.99], [8.52, 8.37, 24.27], [11.72, 8.09, 36.36], [11.38, 5.47, 36.17], [11.78, 9.4, 34.99], [11.75, 6.86, 34.9], [3.11, 5.43, 34.1], [12.96, 8.14, 34.0], [10.43, 9.47, 33.73], [10.38, 6.83, 33.63], [4.45, 5.33, 32.58], [9.4, 8.29, 32.48], [3.47, 6.79, 31.57], [13.16, 9.53, 31.44], [10.73, 5.47, 31.26], [10.81, 8.21, 31.14], [11.83, 6.71, 30.17], [1.98, 4.28, 30.04], [12.83, 8.16, 29.11], [3.13, 5.53, 28.99], [10.46, 6.84, 28.8], [10.36, 9.59, 28.67], [4.4, 8.1, 27.69], [9.32, 5.66, 27.66], [13.19, 9.57, 26.75], [3.27, 6.88, 26.53], [10.6, 8.24, 26.34], [10.58, 5.57, 26.09], [11.83, 9.41, 25.32], [11.61, 7.03, 25.2], [2.92, 5.57, 23.9], [13.0, 8.09, 24.27], [6.83, 2.71, 36.36], [6.49, 0.08, 36.17], [6.89, 4.01, 34.99], [6.85, 1.48, 34.9], [12.89, 10.82, 34.1], [8.07, 2.76, 34.0], [5.54, 4.09, 33.73], [5.49, 1.45, 33.63], [14.24, 10.72, 32.58], [4.5, 2.9, 32.48], [8.36, 1.41, 31.57], [8.27, 4.15, 31.44], [5.84, 0.08, 31.26], [5.92, 2.82, 31.14], [6.94, 1.32, 30.17], [11.76, 9.67, 30.04], [7.92, 2.79, 29.14], [8.03, 0.15, 29.01], [5.58, 1.48, 28.78], [5.5, 4.23, 28.58], [9.29, 2.72, 27.71], [4.5, 0.28, 27.62], [8.27, 4.21, 26.72], [8.17, 1.53, 26.59], [5.73, 2.75, 26.19], [5.82, 0.13, 26.12], [6.92, 3.95, 25.26], [6.87, 1.51, 25.01], [13.11, 10.77, 24.39], [8.34, 2.94, 24.22], [1.93, 2.71, 36.36], [1.6, 0.08, 36.17], [2.0, 4.01, 34.99], [1.96, 1.48, 34.9], [8.0, 10.82, 34.1], [3.17, 2.76, 34.0], [10.43, 4.09, 33.73], [0.59, 1.45, 33.63], [9.34, 10.72, 32.58], [9.4, 2.9, 32.48], [3.47, 1.41, 31.57], [3.37, 4.15, 31.44], [0.95, 0.08, 31.26], [10.81, 2.82, 31.14], [2.05, 1.32, 30.17], [6.87, 9.67, 30.04], [3.04, 2.79, 29.12], [3.14, 0.15, 29.02], [0.68, 1.48, 28.77], [10.37, 4.21, 28.65], [4.43, 2.71, 27.7], [9.39, 0.31, 27.58], [3.47, 4.2, 26.6], [3.34, 1.5, 26.59], [10.63, 2.86, 26.25], [0.97, 0.3, 26.09], [1.95, 4.15, 25.27], [2.09, 1.78, 25.14], [3.49, 0.36, 24.13], [3.35, 3.15, 24.17]], "largest_force_eV_per_A": 0.034}, "notes_on_the_results": {"warnings": ["The joined cell has rearranged, moving an atom of Zr in Zr₉S₂ by 1.6 Å, and another search could end elsewhere."]}, "run_times": ["structure search with the learned potential PET-MAD and D3 (208 atoms): 790 s on 16 vCPUs (AMD EPYC).", "r²SCAN+rVV10 relaxation of a slab in our DFT code, 7 runs (88 to 208 atoms): 215 to 2,000 s each on 16 vCPUs (AMD EPYC).", "r²SCAN+rVV10 single point of a slab in our DFT code, 3 runs (208 atoms): 272 to 324 s each on 60 vCPUs (AMD EPYC, Intel Xeon).", "r²SCAN+rVV10 single point of a slab in our DFT code, 4 runs (88 to 120 atoms): 124 to 188 s each on 16 vCPUs (AMD EPYC)."]}